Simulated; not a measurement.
{"formula": "Zr3O", "space_group": "R32", "property": "vacancy", "of": {"defect": "Zr vacancy", "site": ["Zr", "9d", 0.3401, 0, 0], "charge": 0}, "method": {"name": "r²SCAN supercell, relaxed in a fixed cell", "program": "dft", "known_error": "In 25 pure metals the vacancy's energy was 0.3 eV from the measured one on average and up to 1.1 eV off; no alloy or metallic compound was checked, and of magnetic compounds only two oxides, whose O vacancies were 0.3 and 0.9 eV too high."}, "notes": ["It is in a supercell of 48 atoms that repeats every 9.8 Å.", "In the compound the chemical potential of Zr is at most its element's, and wherever it is lower, the vacancy costs less by as much.", "An element's sites are numbered in the order in which the structure lists them."], "values": {"formation_energy_with_its_atom_put_in_its_element_eV": 2.93, "the_same_with_no_atom_moved_eV": 3.25, "element_as": "ω-Zr (space group P6/mmm, lower in r²SCAN than its usual form)", "change_of_net_moment_muB": 0.0}, "structure": {"cell": {"a": 5.653, "c": 31.166}, "sites": [["Zr", "9d", 0.3401, 0, 0], ["Zr", "9e", 0.3425, 0, 0.5], ["Zr", "18f", 0.0011, 0.6593, 0.0836], ["O", "6c", 0, 0, 0.2085], ["O", "6c", 0, 0, 0.3748]], "relaxed_in": "r²SCAN", "starting_structure": "a calculated one from the Materials Project"}, "ground_state": {"method": "r²SCAN", "program": "dft", "energy_above_hull_meV_per_atom": 0, "magnetic_order": "none"}, "notes_on_the_results": {"notes": ["Of the sites that DFT relaxed, the cheapest is Zr1.", "Relaxing moves the nearest atoms: 2 O by 0.10 Å outwards on average.", "A learned potential (PET-OMat) gave DFT its first guesses, and found no other low minimum by pushing the atoms around this vacancy. Also relaxed: Zr3, 0.03 eV higher (its largest move is Zr's 0.11 Å); Zr2, 0.04 eV higher (its largest move is Zr's 0.11 Å)."]}, "run_times": {"this_property": ["The learned potential PET-OMat, relaxations of a supercell with a vacancy (47 atoms, 3 defect positions): 26 s on 16 vCPUs (AMD EPYC).", "r²SCAN relaxation in a fixed cell, 4 runs (3×3×3 k-mesh): from 51 s (48 atoms, 4 steps) to 71 s (47 atoms, 5 steps) on 16 vCPUs (AMD EPYC), summing to 4.2 min.", "r²SCAN single point, 13 runs: from 32 s (47 atoms, 3×3×3 k-mesh) to 9.4 min (47 atoms, 3×3×3 k-mesh, spin-polarised) on 16 vCPUs (AMD EPYC), summing to 53 min.", "r²SCAN single point (16 atoms, 81 k-points): 26 s on 4 vCPUs (AMD EPYC).", "Together these used 15 vCPU-hours.", "Its runs, timed or not, include those on the perfect crystal, but not any shared ones behind its element's energy."]}}